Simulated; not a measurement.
{"formula": "MgVO2", "space_group": "Fd-3m", "property": "band gap", "method": {"name": "HSE06, without phonons or spin–orbit coupling", "program": "dft", "known_error": "In our tests on seven magnetic oxides of Ti or V, HSE06's gap was 0.9 to 2.2 eV wider than the measured one."}, "notes": ["Whether the gap is direct is judged in the zone of the magnetic cell, which is twice as large as the crystal's primitive cell and folds its bands.", "Excitations within a partly filled d shell can absorb light far below this gap.", "The remaining notes are on the crystal's structure and ground state.", "r²SCAN+U can choose the wrong magnetic order, or give one to a crystal that really has none."], "caution": "The crystal's structure or ground state is in some doubt; see the notes after the results.", "values": {"band_gap_eV": 3.03, "gap_type": "indirect, but nearly direct", "least_direct_gap_eV": 3.05, "sizes_of_the_largest_moments_within_atomic_spheres_μB": {"V": 2.19}}, "structure": {"origin_choice": 2, "cell": {"a": 8.526}, "sites": [["Mg", "16c", 0, 0, 0], ["V", "16d", 0.5, 0.5, 0.5], ["O", "32e", 0.2459, 0.2459, 0.2459]], "relaxed_in": "r²SCAN+U (U = 1 eV on V)", "starting_structure": "a calculated one from the Open Quantum Materials Database"}, "ground_state": {"method": "r²SCAN+U", "program": "dft", "energy_above_hull_meV_per_atom": 3, "band_gap_eV": 2.33, "magnetic_order": "antiferromagnetic"}, "notes_on_the_results": {"notes": ["The remaining notes are on the crystal's structure and ground state.", "The lowest calculated mixture of competing phases rests on the fitted energy of V, with which that metal's compounds are usually off by 0.1 eV for each of its atoms, and seldom by over 0.3. Alloys and other metal-rich compounds of V are left out in r²SCAN+U, and one of them might lower the mixture.", "In its magnetic order, a distortion shifts atoms by up to 0.03 Å, which is averaged out in the structure that is given."]}, "run_times": {"this_property": ["HSE06 single point (32 atoms, 32 k-points, spin-polarised): 70 s on 16 vCPUs (AMD EPYC)."]}}